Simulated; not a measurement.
{"formula": "Ba2GaO3F", "space_group": "P4/nmm", "property": "band gap under pressure", "method": {"name": "r²SCAN, from cells of slightly less and more volume with the shape and atoms relaxed, at 0 K", "program": "dft", "known_error": "In our tests of r²SCAN on nine mostly stiff crystals without moments, the gap's dE/d ln V was on average 1.0 eV from the measured one and its dE/dP 7 meV per GPa, though a soft crystal's error per GPa can be many times that."}, "notes": ["The remaining notes are on the crystal's structure and ground state.", "The gap in r²SCAN is typically 20 to 30% too narrow, by our tests."], "structure": {"origin_choice": 2, "cell": {"a": 3.933, "c": 14.173}, "sites": [["Ba", "2c", 0.25, 0.25, 0.1031], ["Ba", "2c", 0.25, 0.25, 0.3775], ["Ga", "2c", 0.25, 0.25, 0.7762], ["O", "2c", 0.25, 0.25, 0.9095], ["O", "4f", 0.75, 0.25, 0.2497], ["F", "2c", 0.25, 0.25, 0.5725]], "relaxed_in": "r²SCAN", "starting_structure": "a calculated one from the Open Quantum Materials Database"}, "values": {"gap_slope_with_pressure_meV_per_GPa": 79.0, "gap_slope_with_log_volume_eV": -7.39, "least_direct_gap_slope_with_log_volume_eV": -6.82, "hydrostatic_bulk_modulus_GPa": 93.6}, "ground_state": {"method": "r²SCAN", "program": "dft", "energy_above_hull_meV_per_atom": 42, "band_gap_eV": 2.76, "magnetic_order": "none"}, "notes_on_the_results": {"notes": ["With 2% less and more volume (steps of 0.02 in ln V), and the shape and atoms relaxed, the pressure changes by +1.97 and −1.78 GPa, which is a bulk modulus of 93.6 GPa. Each 1% of volume changes a by 0.27% and c by 0.47%.", "The r²SCAN gap changes by +154 meV when squeezed and by −142 meV when stretched, so dE/d ln V is −7.39 eV and dE/dP is 79.0 meV per GPa.", "The least direct gap changes by +140 meV when squeezed and by −132 meV when stretched, so its dE/d ln V is −6.82 eV and its dE/dP is 72.8 meV per GPa."]}, "run_times": {"this_property": ["r²SCAN relaxation in a fixed cell, 5 runs (14 atoms, 196 k-points): from 7 s (4 steps) to 21 s (5 steps) on 16 vCPUs, summing to 57 s.", "r²SCAN single point with band energies, 3 runs (14 atoms, bands at 39 k-points): from 16 s to 26 s (both of those: 50 k-points) on 4 vCPUs (Intel Xeon), summing to 67 s.", "Together these used 20 vCPU-minutes."]}}